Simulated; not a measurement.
{"formula": "KNpCl6", "space_group": "P-31c", "property": "refractive index and optical absorption", "method": {"name": "r²SCAN+rVV10 by independent particles, moved to HSE06's gap, without excitons, local fields, phonons or spin–orbit coupling", "program": "dft", "known_error": "In our test on PbTe, whose gap spin–orbit coupling nearly closes, this method falsely made it a solar cell of 28% efficiency."}, "notes": ["Spin–orbit coupling, which is left out, splits a partly filled f shell, and may change the gap and this spectrum markedly.", "The onsets share the error of HSE06's gap. We have no test on such magnets, and in our tests on four magnetic dioxides of actinides HSE06 missed the measured gap by 0.3 eV on average.", "The remaining notes are on the crystal's structure and ground state.", "A partly filled 5f shell has several states in r²SCAN, and a calculation can end in one that is up to 0.1 eV per atom above the lowest, with another gap and another ranking of the magnetic orders.", "The ground state's moments on neptunium are the spins alone, without the orbital moments that spin–orbit coupling brings. The real moments on neptunium, and their order, may be quite different, or they may vanish.", "r²SCAN puts the filled 5f levels of neptunium too high and the empty ones too low, so the real gap may be much wider than r²SCAN's, as it was by 1.5 to 2 eV in our tests of three dioxides.", "The ground state's two gaps alone don't show whether spin–orbit coupling has inverted the bands.", "With spin–orbit coupling a gap in r²SCAN+rVV10 is usually too narrow, unless the bands are inverted, so it needn't be nearer the real one than the gap without.", "r²SCAN+rVV10 can choose the wrong magnetic order, or give one to a crystal that really has none."], "caution": "Some of these results are doubtful; see the notes after them.", "values": {"refractive_index_at_long_wavelengths": 1.81, "electronic_permittivity": 3.26, "refractive_index_at_589_nm": 1.87, "refractive_index_at_589_nm_by_polarisation": {"across c": 1.88, "along c": 1.85}, "birefringence_at_long_wavelengths": 0.021, "birefringence_at_589_nm": 0.03, "abbe_number": null, "onset_of_direct_absorption_at_1_per_μm_eV": 2.95, "onset_above_band_gap_eV": 0.25, "onset_of_direct_absorption_at_10_per_μm_eV": 3.71, "direct_absorption_at_589_nm_per_μm": 0, "efficiency_of_an_ideal_solar_cell_0.5_μm_thick_by_direct_absorption_percent": 4.0}, "structure": {"cell": {"a": 6.715, "c": 12.606}, "sites": [["K", "2c", "1/3", "2/3", 0.25], ["Np", "2b", 0, 0, 0], ["Cl", "12i", 0.0573, 0.33, 0.6159]], "relaxed_in": "r²SCAN+rVV10", "starting_structure": "a calculated one from the Alexandria database"}, "ground_state": {"method": "r²SCAN+rVV10", "program": "dft", "energy_above_hull_meV_per_atom": 21, "magnetic_order": "antiferromagnetic", "kind_of_order_is_decided_in_this_method": false}, "notes_on_the_results": {"notes": ["Spin–orbit coupling takes much of r²SCAN+rVV10's gap, so this spectrum, which lacks it, may be far from the real one.", "Every transition is moved up by 1.63 eV, which makes the least direct gap 2.72 eV, as in HSE06. That is also its band gap, to within 0.02 eV.", "The transition across r²SCAN+rVV10's least direct gap, at L, is forbidden or nearly so: its Kane energy 2|p|²/m is under 0.01 eV. No transition at that point up to 3.0 eV higher has a mean Kane energy of 1 eV.", "Some polarisation reaches 1 per μm at 2.74 eV, but from 3.09 to 3.63 eV none does, and only at 3.64 eV do they all. By axis, it is first reached at 2.74 eV across c and 3.64 eV along c. In between, the strongest absorption falls back to 0.01 per μm, at 3.45 eV.", "Up to 10 eV, the mean ε₂, smoothed by 0.1 eV, has 7 peaks, of which the lowest in energy and the most prominent are 0.17 at 3.0 eV, 2.9 at 3.9 eV, 3.7 at 6.0 eV and 3.2 at 8.9 eV.", "The mean index rises by 0.0630 from 656 to 486 nm, for an Abbe number of 13.8, which doesn't count, since the crystal absorbs at or near those wavelengths.", "Sunlight (AM1.5G) offers 4.0 mA/cm² above the band gap of 2.70 eV, of which a film 500 nm thick on a mirror, with no reflection at its front, absorbs 1.8. With only the radiative loss of a perfect absorber with that gap, a film's efficiency would be 4.0%. That is as uncertain as the absorption near the edge.", "The shift exceeds the gap that it corrects, so the strength of the absorption near the edge is uncertain. Where that absorption is strong, the index is uncertain too, even at long wavelengths. In a magnet one shift for all transitions is crude, and those within an ion's own shell, which colour many such crystals, are missing. With Np, spin–orbit coupling could lower the edge by anything from almost nothing to about 1.2 eV, and no value from this spectrum is corrected for that. If p, d or f levels of Np form a band edge, spin–orbit coupling mixes them, which can brighten a weak or forbidden transition, though not one that parity forbids, and can shrink the spread between polarisations. r²SCAN+rVV10 misplaces the f levels of Np, so the transitions from or to them are unreliable.", "A weaker band lies below the main absorption, and the onset at 1 per μm may be either's.", "The remaining notes are on the crystal's structure and ground state.", "The magnetic order is undecided, since the lowest states are too close to rank with confidence.", "The gap depends on the order: in r²SCAN+rVV10 and on the same k-points, another state, with a net moment of 2.0 μB per formula unit, has a gap that is 0.08 eV narrower."]}, "run_times": {"this_property": ["HSE06 single point with band energies, 2 runs (16 atoms, 18 k-points, bands at 3 k-points, spin-polarised): 4.0 to 4.5 min each on 16 vCPUs (Intel Xeon).", "PBEsol+U single point, 2 runs (16 atoms, 12 k-points, spin-polarised): 29 to 42 s each on 4 vCPUs (Intel Xeon).", "PBEsol+U search for the lowest filling of the orbitals (16 atoms, 12 k-points, spin-polarised, light settings): 6.0 min on 4 vCPUs (Intel Xeon).", "r²SCAN+rVV10 single point with independent-particle optics, 2 runs (16 atoms, 108 k-points, spin-polarised): 81 s (1 k-point for the optics, 50 empty bands) and 13 min (110 empty bands, k·p interpolation between the k-points) on 16 vCPUs (Intel Xeon).", "Together these used 6.7 vCPU-hours."]}}